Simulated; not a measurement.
{"formula": "MnPd2Cu", "space_group": "P4/mmm", "property": "plasma frequency and Fermi velocity", "method": {"name": "r²SCAN", "program": "The DFT code and BoltzTraP2 26.3.1", "known_error": "In our tests on 28 metals, its plasma frequencies missed the measured ones by 13% in the median and were mostly too high, most of all in the magnets Fe and FeSn, at 1.7 and 2.6 times the measured."}, "notes": ["BoltzTraP2 interpolated the bands from 810 irreducible k-points. The sums over the Fermi surface are at 300 K, without spin–orbit coupling. The plasma frequency is Drude's, unscreened. All electrons are taken to have one mean free path λ, which isn't calculated. Correlations that make electrons heavier are left out.", "These are the figures of the magnetic order that is given, and can change much with that order.", "The remaining notes are on the crystal's structure and ground state.", "r²SCAN can give a metal moments that are too large, or that the real one lacks, and can choose the wrong order."], "values": {"plasma_frequency_eV": 5.85, "rms_fermi_velocity_1e5_m_per_s": 8.24, "resistivity_times_mean_free_path_1e-16_ohm_m2": 12.7, "lowest_plasma_frequency_eV": 5.84, "highest_plasma_frequency_eV": 5.88, "resistivity_times_mean_free_path_along_best_axis_1e-16_ohm_m2": 12.5, "resistivity_times_mean_free_path_along_worst_axis_1e-16_ohm_m2": 13.0, "spin_polarisation_of_current_percent": 40}, "structure": {"cell": {"a": 4.002, "c": 3.5}, "sites": [["Mn", "1a", 0, 0, 0], ["Pd", "2e", 0, 0.5, 0.5], ["Cu", "1c", 0.5, 0.5, 0]], "relaxed_in": "r²SCAN", "starting_structure": "a calculated one from the Open Quantum Materials Database"}, "ground_state": {"method": "r²SCAN", "program": "dft", "energy_above_hull_meV_per_atom": 0, "magnetic_order": "ferromagnetic"}, "notes_on_the_results": {"notes": ["The plasma frequency is 5.84 eV in the ab plane and 5.88 along c, with a root mean square of 5.85.", "The resistivity times λ is 12.5 × 10⁻¹⁶ Ω m² in the ab plane and 13.0 along c, with a harmonic mean of 12.7.", "The mean plasma frequency is 4.90 eV for the majority spin and 3.20 eV for the minority spin, which add in squares. In these sums the two spins have 0.13 and 0.14 states per eV and atom, with root-mean-square velocities of 9.78 and 6.36 × 10⁵ m/s. With one relaxation time, the current's spin polarisation is 40%, in favour of the majority spin."]}, "run_times": {"this_property": ["r²SCAN single point with band energies, 5 runs (4 atoms, 3,744 k-points, spin-polarised): from 12 s (bands at 135 k-points) to 17 s (bands at 320 k-points) on 16 vCPUs (AMD EPYC), summing to 71 s.", "BoltzTraP2, band interpolation and Boltzmann transport, 3 runs (4 atoms): from 18 s (11 bands, 135 irreducible k-points) to 23 s (10 bands, 810 irreducible k-points) on 4 vCPUs (AMD EPYC), summing to 62 s.", "Together these used 23 vCPU-minutes."]}}